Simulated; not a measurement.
{"material": "I-4 Ni₃P(110) on I4₁md NbP(001)", "family": "joints between two conductors", "design": {"substrate": "NbP", "film": "Ni3P", "fit": 1}, "method": "One abrupt interface between two stoichiometric slabs in vacuum, at 0 K, with the film strained to the substrate. Indices are on the axes of each space group's standard setting. Each crystal was relaxed beforehand in r²SCAN+rVV10 in VASP. The learned potential PET-MAD ranked its faces and endings, and with D3 chose the arrangement, and but for magnetic metals and some other magnets set the film's thinning and inner displacements and each slab's far face, which DFT holds as they are. On earlier builds of our DFT code (PAW, 480 eV, dipole correction), r²SCAN+rVV10 first relaxed up to 6 Å on each side of the interface, and the same atoms of each slab alone, for up to three pairs of endings. The reported pair is the one that then had the highest work of separation less the cost of its two cuts, which is the potential's less what the bare slabs gain in DFT. The (001) of NbP is cut with its metal outermost. Wherever its bare slab's outer plane isn't yet wholly of P, the method starts that slab again with its outer bilayer slid and turned over, so that each Nb lies over an atom of P in the next bilayer, and each P over one of Nb. The film is then joined to the substrate again. PET-MAD, with D3, tries 48 placings of the two relaxed slabs as rigid bodies, and r²SCAN+rVV10 relaxes the best. That cell ends 0.35 J/m² above the first, so the first is reported. In the reported joined cell, NbP's outer plane is still wholly of Nb. The other bare slab is the search's own, and may not be its lowest.", "check_against_measurements": {"summary": "The works were compared with published values for 30 pairs. The 6 pairs of solid elements, whose values rest on estimated surface energies, were 0.27 J/m² off (root mean square), but the 24 of a metal on a carbide, nitride or boride, mostly measured as liquid drops and then raised by 28% (the median by which the solid metals' calculated surface energies exceed their liquids' measured surface tensions), were 1.3 J/m² too high on average, and their differences hardly beat predicting none (1.15 against 1.26 J/m²). The work functions of 41 faces, nearly all of elements, were 0.31 eV off, and 0.11 eV too low on average. Works between other compounds, and the distance, are unchecked. About a fifth of the library was added after this comparison: most of its magnets, ordered alloys and semimetals, every crystal of over 24 atoms, and those with Pr, Nd or a noble gas.", "properties": {"work of separation": {"bar": "missed, with an error in a change of 1.18 J/m², against a bar of 0.45 and 1.44 for predicting no change", "least_change_taken_as_resolved": "1.45 J/m²"}, "contact potential": {"bar": "missed, with an error in a change of 0.41 eV, against a bar of 0.30 and 0.82 for predicting no change", "least_change_taken_as_resolved": "0.45 eV"}}}, "warnings": ["Nothing tests how far the two crystals would react in time, or whether this interface could be grown. Other faces, endings or oxygen contents can give very different values."], "caution": "Some of these results are doubtful; see the notes after them.", "substrate": {"formula": "NbP", "space_group": "I4_1md", "lattice_lengths_A": [3.334, 3.334, 11.399], "face": "(001)", "cells_in_the_ending": 1, "outer_planes_before_relaxing": "Nb, P at 0.9 Å, Nb at 2.8 Å", "on_the_relaxed_bare_face": "each element's outermost atom lies at a depth of 0.0 Å for P and 0.9 Å for Nb", "bare_work_function_eV": 4.6}, "film": {"formula": "Ni3P", "space_group": "I-4", "lattice_lengths_A": [8.844, 8.844, 4.317], "face": "(110)", "cells_in_the_ending": 1, "outer_planes_before_relaxing": "Ni₂, NiP at 0.4 Å, P at 1.0 Å, Ni at 1.3 Å", "on_the_relaxed_bare_face": "each element's outermost atom lies at a depth of 0.0 Å for Ni and 0.1 Å for P", "note": "The lattice lengths are the unstrained crystal's, and the bare levels the strained film's.", "bare_work_function_eV": 4.88}, "fit": "4 cells of Ni₃P(110) on 10 of NbP(001), with [1-1-1] along [010], in 111.2 Å² and 228 atoms; the film is strained by +4.6% and −1.6% in the plane and −1.3% along its normal", "values": {"work_of_separation_J_per_m2": 2.41, "shortest_distance_across_A": 2.33, "contact_potential_eV": 0.28}, "standard_errors": {}, "definitions": {"work_of_separation_J_per_m2": "The energy to part the interface into two relaxed slabs, with the film still strained.", "shortest_distance_across_A": "The shortest distance between an atom of the substrate and one of the film.", "contact_potential_eV": "The film's work function less the substrate's, on the bare faces that join."}, "search": ["the learned potential PET-MAD, with D3's dispersion, relaxed 32 placings, and has a work of separation of 4.03 J/m² for this one, against its own bare slabs", "NbP ends, before relaxing and in one cell of its face, in Nb, P at 0.9 Å, Nb at 2.8 Å", "Ni₃P ends, before relaxing and in one cell of its face, in Ni₂, NiP at 0.4 Å, P at 1.0 Å, Ni at 1.3 Å"], "other_endings": [], "bonding": "shortest distance across 2.33 Å (Ni–P, the film's atom first); contacts within 1.17 times their covalent radii and 0.7 Å of both atoms' shortest: Ni–P 1.8 per nm² at 2.33–2.43 Å, Ni–Nb 26.1 per nm² at 2.44–3.24 Å, P–Nb 10.8 per nm² at 2.46–3.04 Å", "structure": {"cell_A": [[6.669, 0.0, 0.0], [0.0, 16.672, 0.0], [0.0, 0.0, 38.4]], "symbols": "P Nb P Nb P Nb P Nb P Nb P Nb P Nb P Nb P Nb P Nb P Nb P Nb P Nb P Nb P Nb P Nb P Nb P Nb P Nb P Nb P Nb P Nb P Nb P Nb P Nb P Nb P Nb P Nb P Nb P Nb P Nb P Nb P Nb P Nb P Nb P Nb P Nb P Nb P Nb P Nb P Nb P Nb P Nb P Nb P Nb P Nb P Nb P Nb P Nb P Nb Ni Ni P Ni P Ni Ni Ni Ni Ni Ni P Ni P Ni Ni Ni Ni P Ni P Ni Ni Ni Ni Ni Ni P Ni P Ni Ni Ni Ni P Ni P Ni Ni Ni Ni Ni Ni P Ni P Ni Ni Ni Ni P Ni P Ni Ni Ni Ni Ni Ni P Ni P Ni Ni Ni Ni P Ni P Ni Ni Ni Ni Ni Ni P Ni P Ni Ni Ni Ni P Ni P Ni Ni Ni Ni Ni Ni P Ni P Ni Ni Ni Ni P Ni P Ni Ni Ni Ni Ni Ni P Ni P Ni Ni Ni Ni P Ni P Ni Ni Ni Ni Ni Ni P Ni P Ni Ni", "substrate_atoms": 100, "positions_from_the_learned_potential_A": [[1.67, 1.66, 6.78], [3.34, 3.33, 7.67], [0.0, 1.66, 9.6], [1.67, 3.33, 10.57], [0.0, 0.0, 12.46], [1.67, 1.67, 13.4], [1.67, 0.0, 15.3], [3.35, 1.67, 16.23], [1.7, 1.61, 18.1], [3.3, 3.28, 19.15], [1.67, 4.99, 6.78], [3.34, 6.66, 7.67], [0.0, 4.99, 9.6], [1.67, 6.66, 10.57], [0.0, 3.33, 12.46], [1.67, 5.0, 13.4], [1.66, 3.34, 15.31], [3.32, 5.0, 16.27], [1.66, 5.01, 18.18], [3.3, 6.69, 19.02], [1.67, 8.33, 6.78], [3.34, 9.99, 7.67], [0.0, 8.33, 9.6], [1.67, 10.0, 10.57], [0.0, 6.67, 12.46], [1.67, 8.34, 13.4], [1.66, 6.66, 15.31], [3.31, 8.34, 16.24], [1.62, 8.36, 18.16], [3.33, 10.01, 18.9], [1.67, 11.66, 6.78], [3.34, 13.33, 7.67], [0.0, 11.66, 9.6], [1.67, 13.33, 10.57], [0.0, 10.0, 12.46], [1.67, 11.67, 13.4], [1.65, 10.0, 15.3], [3.32, 11.67, 16.23], [1.63, 11.71, 18.13], [3.35, 13.32, 19.0], [1.67, 15.0, 6.78], [3.34, 16.66, 7.67], [0.0, 15.0, 9.6], [1.67, 16.67, 10.57], [0.0, 13.34, 12.46], [1.67, 15.0, 13.4], [1.66, 13.34, 15.3], [3.32, 15.01, 16.22], [1.68, 14.99, 18.16], [3.39, 16.64, 19.01], [5.0, 1.66, 6.78], [0.0, 3.33, 7.67], [3.34, 1.66, 9.6], [5.0, 3.33, 10.57], [3.33, 0.0, 12.46], [5.0, 1.67, 13.4], [5.0, 16.67, 15.3], [6.67, 1.67, 16.24], [4.99, 1.68, 18.14], [0.06, 3.29, 19.0], [5.0, 4.99, 6.78], [0.0, 6.66, 7.67], [3.34, 4.99, 9.6], [5.0, 6.66, 10.57], [3.33, 3.33, 12.46], [5.0, 5.0, 13.4], [5.0, 3.34, 15.31], [6.67, 5.01, 16.28], [4.98, 4.98, 18.18], [6.61, 6.73, 19.08], [5.0, 8.33, 6.78], [0.0, 9.99, 7.67], [3.34, 8.33, 9.6], [5.0, 10.0, 10.57], [3.33, 6.67, 12.46], [5.0, 8.34, 13.4], [4.99, 6.66, 15.32], [6.66, 8.34, 16.23], [5.0, 8.36, 18.1], [6.65, 10.05, 19.1], [5.0, 11.66, 6.78], [0.0, 13.33, 7.67], [3.34, 11.66, 9.6], [5.0, 13.33, 10.57], [3.33, 10.0, 12.46], [5.0, 11.67, 13.4], [4.99, 10.0, 15.3], [6.66, 11.68, 16.22], [5.01, 11.67, 18.11], [6.59, 13.38, 18.99], [5.0, 15.0, 6.78], [0.0, 16.66, 7.67], [3.34, 15.0, 9.6], [5.0, 16.67, 10.57], [3.33, 13.34, 12.46], [5.0, 15.0, 13.4], [4.99, 13.34, 15.3], [0.01, 15.0, 16.23], [4.98, 15.0, 18.08], [6.67, 16.65, 19.01], [1.18, 10.68, 31.62], [5.25, 10.84, 31.52], [6.5, 12.55, 31.45], [3.6, 8.98, 31.31], [4.86, 7.11, 31.02], [6.17, 8.87, 30.6], [1.94, 9.63, 29.61], [6.64, 11.24, 29.51], [4.35, 10.48, 29.2], [4.11, 7.99, 29.08], [6.51, 8.93, 28.2], [0.4, 12.57, 27.88], [1.57, 10.6, 27.32], [5.31, 7.35, 27.32], [5.78, 10.99, 27.02], [3.92, 9.28, 26.94], [0.27, 12.75, 25.64], [6.04, 8.73, 25.66], [0.63, 10.47, 25.28], [4.48, 6.86, 25.29], [4.02, 9.09, 24.75], [5.33, 10.91, 24.43], [1.17, 11.71, 23.52], [0.88, 9.19, 23.46], [5.29, 8.36, 23.18], [3.33, 10.03, 22.96], [5.79, 11.04, 22.04], [1.3, 10.42, 21.67], [0.95, 12.52, 21.12], [4.6, 9.49, 21.1], [6.66, 8.75, 21.16], [4.77, 7.2, 21.04], [6.19, 14.85, 31.62], [3.58, 15.0, 31.52], [4.84, 0.04, 31.45], [1.93, 13.15, 31.31], [3.2, 11.28, 31.02], [4.5, 13.04, 30.6], [0.27, 13.79, 29.61], [4.98, 15.41, 29.51], [2.68, 14.65, 29.2], [2.44, 12.16, 29.08], [4.85, 13.09, 28.2], [5.4, 0.06, 27.88], [6.57, 14.77, 27.32], [3.65, 11.52, 27.32], [4.12, 15.16, 27.02], [2.25, 13.44, 26.94], [5.29, 0.22, 25.57], [4.35, 12.91, 25.65], [5.6, 14.63, 25.21], [2.85, 10.99, 25.27], [2.31, 13.27, 24.72], [3.63, 15.06, 24.36], [6.03, 15.86, 23.35], [5.93, 13.33, 23.44], [3.68, 12.49, 23.23], [1.52, 14.21, 22.92], [3.83, 15.38, 21.88], [6.16, 15.12, 21.26], [5.13, 0.55, 21.17], [2.95, 13.49, 21.43], [5.13, 13.21, 21.16], [3.25, 11.37, 21.03], [4.52, 2.34, 31.62], [1.91, 2.5, 31.52], [3.17, 4.21, 31.45], [0.26, 0.64, 31.31], [1.53, 15.45, 31.02], [2.84, 0.53, 30.6], [5.27, 1.29, 29.61], [3.31, 2.9, 29.51], [1.01, 2.15, 29.2], [0.77, 16.33, 29.08], [3.18, 0.59, 28.2], [3.74, 4.23, 27.88], [4.9, 2.26, 27.32], [1.98, 15.68, 27.32], [2.45, 2.65, 27.02], [0.58, 0.94, 26.94], [3.6, 4.43, 25.63], [2.68, 0.38, 25.64], [3.92, 2.13, 25.28], [1.11, 15.17, 25.23], [0.67, 0.75, 24.71], [1.98, 2.56, 24.25], [4.4, 3.4, 23.52], [4.04, 0.89, 23.41], [1.86, 16.53, 23.21], [6.55, 1.69, 22.99], [1.72, 3.06, 21.65], [3.73, 2.32, 21.73], [3.82, 4.66, 21.25], [0.44, 1.51, 20.9], [2.45, 0.71, 21.12], [1.62, 15.02, 20.54], [2.85, 6.51, 31.62], [0.24, 6.67, 31.52], [1.5, 8.38, 31.45], [5.27, 4.81, 31.31], [6.53, 2.95, 31.02], [1.17, 4.7, 30.6], [3.6, 5.46, 29.61], [1.64, 7.07, 29.51], [6.01, 6.31, 29.2], [5.77, 3.82, 29.08], [1.51, 4.76, 28.2], [2.07, 8.4, 27.88], [3.24, 6.43, 27.32], [0.31, 3.18, 27.32], [0.78, 6.82, 27.02], [5.58, 5.11, 26.94], [1.94, 8.58, 25.65], [1.03, 4.52, 25.62], [2.27, 6.29, 25.28], [6.15, 2.66, 25.24], [5.66, 4.91, 24.77], [0.28, 6.74, 24.5], [2.79, 7.57, 23.54], [2.42, 5.08, 23.4], [0.18, 4.3, 23.09], [4.87, 5.91, 23.07], [0.63, 6.76, 22.16], [2.74, 6.48, 21.66], [2.53, 8.6, 21.07], [6.03, 5.28, 21.18], [1.51, 5.13, 20.48], [5.65, 3.14, 21.28]], "relaxed_positions_A": [[1.67, 1.66, 6.78], [3.34, 3.33, 7.67], [0.0, 1.66, 9.6], [1.67, 3.33, 10.57], [0.0, 0.0, 12.46], [1.67, 1.67, 13.4], [1.66, -0.0, 15.3], [3.34, 1.66, 16.24], [1.71, 1.62, 18.11], [3.3, 3.27, 19.17], [1.67, 4.99, 6.78], [3.34, 6.66, 7.67], [0.0, 4.99, 9.6], [1.67, 6.66, 10.57], [0.0, 3.33, 12.46], [1.67, 5.0, 13.4], [1.66, 3.34, 15.31], [3.32, 5.0, 16.28], [1.66, 5.0, 18.21], [3.3, 6.68, 19.08], [1.67, 8.33, 6.78], [3.34, 9.99, 7.67], [0.0, 8.33, 9.6], [1.67, 10.0, 10.57], [0.0, 6.67, 12.46], [1.67, 8.34, 13.4], [1.65, 6.66, 15.31], [3.31, 8.34, 16.25], [1.63, 8.35, 18.17], [3.34, 10.0, 18.99], [1.67, 11.66, 6.78], [3.34, 13.33, 7.67], [0.0, 11.66, 9.6], [1.67, 13.33, 10.57], [0.0, 10.0, 12.46], [1.67, 11.67, 13.4], [1.65, 10.0, 15.3], [3.31, 11.66, 16.24], [1.62, 11.68, 18.15], [3.32, 13.29, 19.07], [1.67, 15.0, 6.78], [3.34, 16.66, 7.67], [0.0, 15.0, 9.6], [1.67, 16.67, 10.57], [0.0, 13.34, 12.46], [1.67, 15.0, 13.4], [1.66, 13.34, 15.3], [3.32, 15.01, 16.24], [1.68, 14.98, 18.19], [3.37, 16.64, 19.08], [5.0, 1.66, 6.78], [0.0, 3.33, 7.67], [3.34, 1.66, 9.6], [5.0, 3.33, 10.57], [3.33, 0.0, 12.46], [5.0, 1.67, 13.4], [5.0, 16.67, 15.3], [6.66, 1.67, 16.25], [4.99, 1.66, 18.15], [0.04, 3.28, 19.05], [5.0, 4.99, 6.78], [0.0, 6.66, 7.67], [3.34, 4.99, 9.6], [5.0, 6.66, 10.57], [3.33, 3.33, 12.46], [5.0, 5.0, 13.4], [5.0, 3.35, 15.31], [6.66, 5.0, 16.29], [4.97, 4.97, 18.19], [6.61, 6.74, 19.13], [5.0, 8.33, 6.78], [0.0, 9.99, 7.67], [3.34, 8.33, 9.6], [5.0, 10.0, 10.57], [3.33, 6.67, 12.46], [5.0, 8.34, 13.4], [4.99, 6.66, 15.31], [6.65, 8.34, 16.25], [4.99, 8.35, 18.13], [6.63, 10.05, 19.15], [5.0, 11.66, 6.78], [0.0, 13.33, 7.67], [3.34, 11.66, 9.6], [5.0, 13.33, 10.57], [3.33, 10.0, 12.46], [5.0, 11.67, 13.4], [4.98, 10.0, 15.3], [6.65, 11.67, 16.23], [5.0, 11.68, 18.14], [6.6, 13.37, 19.07], [5.0, 15.0, 6.78], [0.0, 16.66, 7.67], [3.34, 15.0, 9.6], [5.0, 16.67, 10.57], [3.33, 13.34, 12.46], [5.0, 15.0, 13.4], [4.99, 13.34, 15.3], [-0.0, 15.0, 16.25], [4.97, 15.0, 18.14], [6.67, 16.66, 19.06], [1.22, 10.67, 31.71], [5.28, 10.83, 31.61], [6.54, 12.54, 31.54], [3.63, 8.97, 31.41], [4.9, 7.11, 31.11], [6.2, 8.86, 30.7], [1.97, 9.62, 29.7], [6.68, 11.24, 29.6], [4.38, 10.48, 29.29], [4.14, 7.99, 29.17], [6.55, 8.92, 28.29], [0.44, 12.56, 27.97], [1.6, 10.6, 27.41], [5.35, 7.34, 27.42], [5.82, 10.98, 27.12], [3.95, 9.27, 27.03], [0.3, 12.74, 25.73], [6.06, 8.73, 25.74], [0.66, 10.46, 25.37], [4.51, 6.86, 25.37], [4.04, 9.09, 24.83], [5.37, 10.89, 24.5], [1.21, 11.69, 23.61], [0.91, 9.18, 23.55], [5.33, 8.37, 23.27], [3.33, 10.02, 23.04], [5.83, 11.05, 22.1], [1.33, 10.42, 21.74], [0.97, 12.53, 21.2], [4.63, 9.5, 21.2], [6.69, 8.75, 21.23], [4.77, 7.23, 21.12], [6.22, 14.84, 31.71], [3.61, 15.0, 31.61], [4.87, 0.04, 31.54], [1.96, 13.14, 31.41], [3.23, 11.28, 31.11], [4.54, 13.03, 30.7], [0.3, 13.79, 29.7], [5.01, 15.4, 29.6], [2.71, 14.65, 29.29], [2.47, 12.16, 29.17], [4.88, 13.09, 28.29], [5.44, 0.06, 27.97], [6.6, 14.76, 27.41], [3.68, 11.51, 27.42], [4.15, 15.15, 27.12], [2.28, 13.44, 27.03], [5.31, 0.23, 25.67], [4.38, 12.89, 25.73], [5.62, 14.63, 25.31], [2.88, 10.97, 25.35], [2.34, 13.28, 24.81], [3.67, 15.06, 24.44], [6.03, 15.86, 23.45], [5.96, 13.33, 23.54], [3.71, 12.5, 23.31], [1.54, 14.19, 22.99], [3.85, 15.39, 21.98], [6.17, 15.13, 21.35], [5.15, 0.58, 21.28], [2.97, 13.51, 21.5], [5.16, 13.23, 21.27], [3.28, 11.37, 21.12], [4.55, 2.34, 31.71], [1.94, 2.5, 31.61], [3.2, 4.21, 31.54], [0.3, 0.64, 31.41], [1.56, 15.45, 31.11], [2.87, 0.53, 30.7], [5.3, 1.29, 29.7], [3.34, 2.9, 29.6], [1.04, 2.14, 29.29], [0.8, 16.32, 29.17], [3.21, 0.59, 28.29], [3.77, 4.23, 27.97], [4.94, 2.26, 27.41], [2.01, 15.68, 27.42], [2.48, 2.65, 27.12], [0.61, 0.94, 27.03], [3.62, 4.43, 25.72], [2.7, 0.36, 25.71], [3.94, 2.12, 25.37], [1.14, 15.15, 25.31], [0.69, 0.76, 24.8], [2.02, 2.57, 24.31], [4.45, 3.39, 23.62], [4.04, 0.88, 23.49], [1.86, 16.51, 23.29], [6.59, 1.7, 23.06], [1.72, 3.05, 21.7], [3.73, 2.34, 21.82], [3.84, 4.64, 21.3], [0.44, 1.5, 20.94], [2.46, 0.71, 21.22], [1.63, 15.03, 20.62], [2.88, 6.51, 31.71], [0.28, 6.66, 31.61], [1.53, 8.38, 31.54], [5.3, 4.81, 31.41], [6.56, 2.94, 31.11], [1.2, 4.7, 30.7], [3.63, 5.45, 29.7], [1.68, 7.07, 29.6], [6.05, 6.31, 29.29], [5.81, 3.82, 29.17], [1.54, 4.75, 28.29], [2.1, 8.39, 27.97], [3.27, 6.43, 27.41], [0.34, 3.18, 27.42], [0.81, 6.82, 27.12], [5.61, 5.1, 27.03], [1.98, 8.57, 25.74], [1.05, 4.51, 25.68], [2.3, 6.27, 25.36], [6.18, 2.65, 25.33], [5.68, 4.93, 24.84], [0.32, 6.75, 24.58], [2.82, 7.55, 23.62], [2.47, 5.05, 23.48], [0.2, 4.31, 23.17], [4.9, 5.92, 23.12], [0.66, 6.76, 22.23], [2.76, 6.45, 21.73], [2.55, 8.59, 21.16], [6.03, 5.3, 21.22], [1.51, 5.13, 20.53], [5.67, 3.14, 21.38]], "largest_force_eV_per_A": 0.06}, "notes_on_the_results": {"warnings": ["Alone, the slab of NbP has rearranged, moving an atom of Nb by 2.0 Å. Its bare levels are that slab's, and the work is measured against it.", "The new slab is one more start, and not a search of the face's reconstructions, and the second joined cell is one more placing. A lower joined cell would have a higher work, and could have another line-up and dipole. The comparison with measurements had each search's own bare slabs and joined cell, so it doesn't test a work that is found this way."]}, "run_times": ["structure search with the learned potential PET-MAD and D3 (228 atoms): 353 s on 16 vCPUs (AMD EPYC).", "r²SCAN+rVV10 relaxation of a slab in our DFT code, 3 runs (100 to 228 atoms): 202 to 2,086 s each on 16 vCPUs (AMD EPYC).", "r²SCAN+rVV10 single point of a slab in our DFT code (228 atoms): 377 s on 60 vCPUs (Intel Xeon).", "r²SCAN+rVV10 single point of a slab in our DFT code, 2 runs (100 to 128 atoms): 109 to 187 s each on 16 vCPUs (AMD EPYC).", "r²SCAN+rVV10 single point of a slab in our DFT code, 2 runs (228 atoms): 200 to 264 s each on 32 vCPUs (AMD EPYC).", "r²SCAN+rVV10 single point of a slab in our DFT code, 3 runs (100 to 128 atoms): 87 to 181 s each on 16 vCPUs (AMD EPYC, Intel Xeon).", "r²SCAN+rVV10 relaxation of a slab in our DFT code (100 atoms): 226 s on 16 vCPUs (AMD EPYC).", "search of a film's placings with the learned potential PET-MAD and D3 (228 atoms): 94 s on 16 vCPUs (Intel Xeon).", "r²SCAN+rVV10 relaxation of a slab in our DFT code (228 atoms): 1,001 s on 32 vCPUs (AMD EPYC)."]}